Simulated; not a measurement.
{"formula": "Ba3CaRu2O9", "space_group": "P-3m1", "property": "electronic permittivity and Born charges", "method": {"name": "HSE06 perturbation theory, with the ions held, on the structure from r²SCAN, in its magnetic order", "program": "dft", "known_error": "In our tests of HSE06 on 15 magnetic insulators, beside four in which it gave no value or didn't finish, the electronic permittivity was typically 6% from the measured one, and no crystal's mean error was much over 10%, except in two compounds of Eu, whose values were 20 and 51% too high, but no tested crystal had a moment on a 4d or 5d metal."}, "notes": ["The indices and the reflectance, at normal incidence, hold well below the gap and above the vibrations, and the polarisability is by Clausius and Mossotti's relation. A single permittivity is a mean over directions, and the single index and the reflectance follow from the mean electronic permittivity. The principal indices are listed lowest first, and the birefringence is their spread.", "Tensors have x along a and y in the plane of a and b, and a Born tensor is that of the atom at its site's listed position, with a row for each direction of the field. An element's sites are numbered in the structure's order.", "The structure's stability wasn't tested in HSE06.", "The remaining notes are on the crystal's structure and ground state.", "r²SCAN can choose the wrong magnetic order, or give one to a crystal that really has none."], "caution": "Some of these results are doubtful; see the notes after them.", "structure": {"cell": {"a": 5.813, "c": 7.162}, "sites": [["Ba", "1a", 0, 0, 0], ["Ba", "2d", "1/3", "2/3", 0.3287], ["Ca", "1b", 0, 0, 0.5], ["Ru", "2d", "1/3", "2/3", 0.8381], ["O", "3e", 0.5, 0, 0], ["O", "6i", 0.1793, 0.8207, 0.687]], "relaxed_in": "r²SCAN", "starting_structure": "a calculated one from the Materials Project"}, "values": {"electronic_permittivity": 5.45, "refractive_index": 2.34, "principal_refractive_indices": [2.291, 2.357, 2.357], "birefringence": 0.065, "reflectance_below_the_gap": 0.16, "electronic_polarisability_Å3_per_formula_unit": 29.9, "electronic_permittivity_tensor": [[5.55, 0, 0], [0, 5.55, 0], [0, 0, 5.25]], "born_charges_e": [{"site": "Ba1", "mean": 2.66, "tensor": [[3.18, 0, 0], [0, 3.18, 0], [0, 0, 1.63]]}, {"site": "Ba2", "mean": 2.78, "tensor": [[2.57, 0, 0], [0, 2.57, 0], [0, 0, 3.22]]}, {"site": "Ca", "mean": 3.65, "tensor": [[3.46, 0, 0], [0, 3.46, 0], [0, 0, 4.04]]}, {"site": "Ru", "mean": 6.4, "tensor": [[6.78, 0, 0], [0, 6.78, 0], [0, 0, 5.65]]}, {"site": "O1", "mean": -2.95, "tensor": [[-1.59, 0, 0], [0, -4.8, -2.07], [0, -1.62, -2.48]]}, {"site": "O2", "mean": -2.64, "tensor": [[-3.02, 0.69, -1.0], [0.69, -2.23, 0.58], [-1.05, 0.61, -2.66]]}]}, "ground_state": {"method": "r²SCAN", "program": "dft", "energy_above_hull_meV_per_atom": 0, "magnetic_order": "antiferromagnetic"}, "notes_on_the_results": {"notes": ["Where the gap without exact exchange is narrow or closed, as it is here, HSE06's electronic permittivity can be far off.", "The remaining notes are on the crystal's structure and ground state.", "Without a U, the gap in r²SCAN of a compound with moments on an open d shell can be several times too narrow.", "The ground state leaves out spin–orbit coupling, which is strong on Ru, and can change or remove the moments, and with them the order and any gap."]}, "run_times": {"this_property": ["HSE06 single point (15 atoms, 36 k-points, spin-polarised): 49 s on 16 vCPUs (AMD EPYC).", "HSE06 DFPT permittivity and Born charges with their ground state (15 atoms, 36 k-points, spin-polarised): 6.0 min on 16 vCPUs (AMD EPYC).", "Together these used 1.8 vCPU-hours."]}}